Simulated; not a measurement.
{"formula": "Y2C", "space_group": "R-3m", "property": "relaxed structure and ground state", "method": {"name": "rVV10", "program": "VASP 6.6.1", "in_general": "The crystal is relaxed with density functional theory in VASP, a plane-wave PAW code, using rVV10, a nonlocal van der Waals functional, with spin. DFT starts from a learned potential's guess (PET-MAD or PET-OMat) where that lies near the starting structure, and from the starting structure too where the guess goes far. A few collinear magnetic orders are tried wherever a moment survives, and the relaxation keeps the starting symmetry unless such an order lowers it. All this is at 0 K, for perfectly ordered crystals, without zero-point energy, spin–orbit coupling or a Hubbard U. VASP gives the energies, forces and stresses, and our own optimiser moves the atoms and the cell, with the stress corrected for the finite cutoff."}, "caution": "Some of these results are doubtful; see the notes after them.", "values": {"volume_Å3_per_atom": 23.07, "density_g_per_cm3": 4.55, "formation_energy_eV_per_atom": -0.288, "band_gap_eV": 0.0, "magnetic_order": "ferromagnetic", "net_spin_moment_μB_per_formula_unit": 0.35, "largest_atomic_spin_moment_μB": 0.04}, "structure": {"cell": {"a": 3.625, "c": 18.247}, "sites": [["Y", "6c", 0, 0, 0.2591], ["C", "3a", 0, 0, 0]], "relaxed_in": "rVV10", "starting_structure": "a measured one from the Crystallography Open Database", "before_relaxation": {"space_group": "R-3m", "cell": {"a": 3.625, "c": 17.964}, "sites": [["Y", "6c", 0, 0, 0.2579], ["C", "3a", 0, 0, 0]]}}, "measured": ["Measured at an unlisted temperature: a = 3.625 Å and c = 17.964 Å (Maehlen et al., Journal of Alloys and Compounds 351, 151, 2003; COD 1531888). The relaxed volume is 1.6% larger. In the measured cell, the relaxed fractional coordinates put every atom within 0.03 Å of its measured place."], "notes_on_the_results": {"notes": ["Relaxed Y₂C: space group R-3m, 3 atoms in the primitive cell, 23.07 Å³ per atom, 4.55 g/cm³", "Neighbours: Y has 3 C at 2.49 Å and 9 Y (3 at 3.42 and 6 at 3.63 Å). C has 6 Y at 2.49 Å [CY₆ octahedron, angles 87 to 93°].", "The strongest bonds, judged by their lengths, form layers, and the shortest contact between those is Y–Y at 3.97 Å.", "Formation energy: −0.288 eV per atom, from hcp Y (space group P6_3/mmc) and graphite (space group P6_3/mmc).", "Magnetism: ferromagnetic, with a net moment of 0.35 μB per formula unit (μ₀M = 0.059 T). The moments within atomic spheres, whose radii are about 0.4 of each atom's shortest bond and so grow with it, are Y 0.04 μB. DFT often gives a metal weak moments that the real one lacks, so these may not be real.", "This is the lowest state found from two collinear starts. On the structure relaxed from parallel spins, rougher runs with fewer k-points give the states these energies in meV per Y: parallel, 0; no moments, +6.5. Orders with opposed moments between the atoms aren't ranked here, and may lie closer. With each relaxed and with the full k-points, the state without moments lies 6.5 meV per Y higher. Most of the moment lies outside the spheres of the atoms that count as magnetic, so these energies aren't couplings between those atoms' spins, and aren't counted as such.", "Band gap (rVV10): none, so it is a metal. The density of states at the Fermi level, averaged over about 0.1 eV, is 0.57 per eV per atom. Its spin polarisation is 21%, in favour of the minority spin."]}, "run_times": {"this_calculation": ["VASP, rVV10 single point, 3 runs (3 atoms, light settings): from 18 s (64 k-points, spin-polarised) to 36 s (432 k-points, spin-polarised) on 16 vCPUs (AMD EPYC), summing to 75 s.", "The learned potential PET-OMat, finite-difference Hessian to precondition DFT's relaxation, 3 runs (3 atoms): 14 to 18 s each on 4 vCPUs, summing to 47 s.", "VASP, rVV10 relaxation, 3 runs (3 atoms): from 96 s (256 k-points, spin-polarised, 4 steps) to 7.9 min (1,728 k-points, spin-polarised, 3 steps) on 16 vCPUs, summing to 12 min.", "VASP, rVV10 single point with band energies (3 atoms, 1,728 k-points, bands at 180 k-points, spin-polarised): 2.1 min on 16 vCPUs (AMD EPYC).", "Together these used 4.0 vCPU-hours."]}}